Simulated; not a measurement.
{"formula": "CuRuF6", "space_group": "P-1", "property": "dielectric response", "method": {"name": "PBEsol+U (U = 7 eV on Cu and 3.5 eV on Ru) perturbation theory, at 0 K, in its magnetic order", "program": "dft", "known_error": "In our tests of PBEsol on magnetic insulators, nearly all with a U, the electronic permittivity was typically 17% above the measured one (17 crystals, whose mean errors ran from 5 to 40%), and the static one typically 15% off, mostly too high, and at worst by about 43% (19, many measured at room temperature), but no tested crystal had a moment on a 4d or 5d metal."}, "notes": ["The indices and the reflectance, at normal incidence, hold well below the gap and above the vibrations, and the polarisability is by Clausius and Mossotti's relation. A single permittivity is a mean over directions, and the single index and the reflectance follow from the mean electronic permittivity. The principal indices are listed lowest first, and the birefringence is their spread.", "Tensors have x along a and y in the plane of a and b, and a Born tensor is that of the atom at its site's listed position, with a row for each direction of the field. An element's sites are numbered in the structure's order.", "The listed frequencies are harmonic, at Γ and transverse, with each degenerate set given once. Stability away from Γ wasn't calculated.", "The remaining notes are on the crystal's structure and ground state.", "r²SCAN can choose the wrong magnetic order, or give one to a crystal that really has none."], "caution": "Some of these results are doubtful; see the notes after them.", "structure": {"cell": {"a": 4.903, "b": 4.966, "c": 5.288, "alpha": 115.78, "beta": 90.05, "gamma": 117.91}, "sites": [["Cu", "1a", 0, 0, 0], ["Ru", "1f", 0.5, 0, 0.5], ["F", "2i", 0.1113, 0.8703, 0.26], ["F", "2i", 0.26, 0.8642, 0.7605], ["F", "2i", 0.4121, 0.5429, 0.2666]], "relaxed_in": "r²SCAN", "starting_structure": "a calculated one from the Open Quantum Materials Database"}, "values": {"static_permittivity": 6.34, "electronic_permittivity": 3.25, "ionic_permittivity": 3.09, "refractive_index": 1.8, "principal_refractive_indices": [1.714, 1.822, 1.871], "birefringence": 0.157, "reflectance_below_the_gap": 0.082, "electronic_polarisability_Å3_per_formula_unit": 10.3, "static_permittivity_tensor": [[5.45, 0.16, 0.19], [0.16, 6.73, 1.04], [0.19, 1.04, 6.84]], "electronic_permittivity_tensor": [[3.33, -0.1, 0.03], [-0.1, 3.04, -0.19], [0.03, -0.19, 3.39]], "born_charges_e": [{"site": "Cu", "mean": 2.59, "tensor": [[2.65, -0.57, -0.05], [0.3, 2.29, -0.22], [-0.07, -0.23, 2.85]]}, {"site": "Ru", "mean": 3.87, "tensor": [[3.73, 0.43, -0.37], [-0.66, 3.95, 0.28], [0.12, 0.34, 3.94]]}, {"site": "F1", "mean": -1.07, "tensor": [[-1.5, 0.32, -0.81], [0.37, -0.59, 0.28], [-0.91, 0.26, -1.12]]}, {"site": "F2", "mean": -1.07, "tensor": [[-1.1, -0.5, 0.83], [-0.48, -0.91, 0.54], [0.69, 0.52, -1.22]]}, {"site": "F3", "mean": -1.09, "tensor": [[-0.59, 0.25, 0.19], [0.28, -1.62, -0.85], [0.2, -0.84, -1.06]]}], "infrared_active_frequencies_cm-1": [134, 175, 197, 203, 229, 260, 268, 386, 396, 536, 542, 601], "permittivity_that_each_adds": [1.16, 0.19, 0.08, 0.19, 0.1, 0.05, 0.07, 0.05, 0.05, 0.42, 0.41, 0.31], "other_optical_frequencies_cm-1": [122, 124, 211, 238, 269, 293, 506, 523, 627], "highest_polar_longitudinal_frequency_cm-1": 695}, "ground_state": {"method": "r²SCAN", "program": "dft", "energy_above_hull_meV_per_atom": 0, "magnetic_order": "ferromagnetic"}, "notes_on_the_results": {"notes": ["In r²SCAN the gap is under 0.3 eV, so the crystal was relaxed again in PBEsol+U, with a U of 7 eV on Cu and 3.5 eV on Ru. These results are for that crystal, and the structure that is given is the one from which it began. The new cell is 2.1% larger, and its gap on the k-mesh is 1.56 eV.", "Of the 3.09 that the ions add to the mean permittivity, 1.16 comes from the vibration at 134 cm⁻¹ (kinetic energy 74% Cu and 17% F), 0.42 from that at 536 cm⁻¹ (78% F and 21% Ru) and 0.41 from that at 542 cm⁻¹ (79% F and 19% Ru). The polar vibrations' mean frequency, weighted by what each adds and taken over inverse squares, is 189 cm⁻¹.", "The lowest optical vibration's kinetic energy is 100% F, and the highest one's 100% F.", "The structure's symmetry forbids piezoelectricity.", "The remaining notes are on the crystal's structure and ground state.", "The crystal's relaxation began in space group R-3 with 8 atoms in the primitive cell, and didn't keep that symmetry.", "The gap depends on the magnetic order: on the k-points of the final runs in r²SCAN, an order with opposed spins at +3.1 meV per Cu or Ru atom has a gap about 0.4 eV wider than the given order's.", "Without a U, the gap in r²SCAN of a compound with moments on an open d shell can be several times too narrow.", "The ground state leaves out spin–orbit coupling, which is strong on Ru, and can change or remove the moments, and with them the order and any gap."]}, "run_times": {"this_property": ["PBEsol+U single point, 4 runs (16 atoms, spin-polarised): from 11 s (32 k-points, light settings) to 24 s (48 k-points) on 4 vCPUs (Intel Xeon), summing to 75 s.", "PBEsol+U single point, 2 runs (spin-polarised): 10 s (8 atoms, 392 k-points) and 17 s (16 atoms, 200 k-points) on 16 vCPUs.", "PBEsol+U search for the lowest filling of the orbitals, 2 runs (16 atoms, spin-polarised, light settings): 10 s (12 k-points) and 83 s (18 k-points) on 4 vCPUs (Intel Xeon).", "PBEsol+U relaxation (16 atoms, 48 k-points, spin-polarised, 8 steps): 30 s on 16 vCPUs (Intel Xeon).", "PBEsol+U single point with band energies, 3 runs (8 atoms, 392 k-points, spin-polarised): from 13 s (bands at 45 k-points) to 26 s (bands at 30 k-points) on 16 vCPUs, summing to 55 s.", "PBEsol+U DFPT Γ-point phonons, permittivity and Born charges with their ground state (8 atoms, 180 k-points, further k-points of its own for the field's response, spin-polarised): 69 s on 16 vCPUs (AMD EPYC).", "Together these used 59 vCPU-minutes."]}}